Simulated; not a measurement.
{"formula": "La6IrS5", "space_group": "C2/m", "property": "electric field gradients and quadrupole couplings", "method": {"name": "r²SCAN+rVV10", "program": "dft", "known_error": "These runs use's own PAW data, which differ from the ground state's."}, "notes": ["The gradients are for atoms at rest. Vzz is the tensor's principal value of largest size. A coupling is the size of eQVzz/h, for the isotope's tabulated quadrupole moment Q (Stone, IAEA, INDC(NDS)-0833, 2021). A site's number counts its element's sites in the structure's order.", "Spin–orbit coupling is left out, which can move the gradients at and beside Ir. In our tests it moved some heavy elements' by next to nothing, and Bi's in Bi₂Se₃ by over half."], "caution": "Some of these results are doubtful; see the notes after them.", "structure": {"cell": {"a": 7.247, "b": 12.508, "c": 7.22, "beta": 109.54}, "sites": [["La", "4i", 0.2457, 0, 0.7523], ["La", "8j", 0.2451, 0.1636, 0.2457], ["Ir", "2a", 0, 0, 0], ["S", "2d", 0, 0.5, 0.5], ["S", "4g", 0, 0.3336, 0], ["S", "4h", 0, 0.1705, 0.5]], "relaxed_in": "r²SCAN+rVV10", "starting_structure": "a calculated one from the Alexandria database"}, "values": {"sites": {"La1": {"Vzz_1e21_V_per_m2": -1.81, "asymmetry": 0.12, "isotope": "139La", "quadrupole_coupling_size_MHz": 9.02, "highest_NQR_line_MHz": 1.93}, "La2": {"Vzz_1e21_V_per_m2": -1.81, "asymmetry": 0.25, "isotope": "139La", "quadrupole_coupling_size_MHz": 9.02, "highest_NQR_line_MHz": 1.92}, "Ir": {"Vzz_1e21_V_per_m2": 3.23, "asymmetry": 0.94, "Vzz_axis": "at 49° to its shortest bond (to La)", "isotope": "191Ir", "quadrupole_coupling_size_MHz": 63.8, "highest_NQR_line_MHz": 36.3}, "S1": {"Vzz_1e21_V_per_m2": 1.51, "asymmetry": 0.72, "isotope": "33S", "quadrupole_coupling_size_MHz": 2.54, "highest_NQR_line_MHz": 1.37}, "S2": {"Vzz_1e21_V_per_m2": 0.63, "asymmetry": 0.15, "isotope": "33S", "quadrupole_coupling_size_MHz": 1.06, "highest_NQR_line_MHz": 0.531}, "S3": {"Vzz_1e21_V_per_m2": -0.86, "asymmetry": 0.45, "isotope": "33S", "quadrupole_coupling_size_MHz": 1.45, "highest_NQR_line_MHz": 0.749}}}, "ground_state": {"method": "r²SCAN+rVV10", "program": "dft", "energy_above_hull_meV_per_atom": 10, "magnetic_order": "none"}, "notes_on_the_results": {"notes": ["At Ir, a coarser mesh of k-points changes the gradient by 20%.", "By Löwdin's projections in the DFT code, Ir's d orbitals hold 8.12 electrons, and dxy + dx²−y² − (dxz + dyz)/2 − dz² is 0.00, with z along the axis of Vzz. These counts move charge from anions to cations, so they compare only between sites with like neighbours, and to about 0.03 electron. A positive imbalance makes Vzz more positive, but uneven p orbitals, which aren't counted, often outweigh it.", "The gradient at Ir is less sure than the known error says.", "At La1, La2, S1, S2 and S3, a coarser mesh of k-points may change the gradient by up to a quarter, or by 0.04 × 10²¹ V/m² where it is small.", "Where the asymmetry is near 1, Vzz's sign and axis say little."]}, "run_times": {"this_property": ["r²SCAN+rVV10 single point with electric field gradients (12 atoms, 600 k-points): 1.7 min on 4 vCPUs (Intel Xeon).", "r²SCAN+rVV10 single point with electric field gradients on a coarser k-mesh as a check (12 atoms, 288 k-points): 56 s on 4 vCPUs (Intel Xeon).", "r²SCAN+rVV10 single point (12 atoms, 288 k-points): 16 s on 16 vCPUs (AMD EPYC).", "Together these used 15 vCPU-minutes."]}}